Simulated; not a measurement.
{"property": "hyperfine couplings of a paramagnetic defect, as ESR and ENDOR would see them", "host": "cubic BN", "formula": "BN", "defect": "Si on a site of B next to a vacancy of N", "symbol": "Si_B–v_N", "charge": -1, "spin_S": "1/2", "method": "Every coupling is calculated by DFT, and not measured, in the plane-wave PAW program VASP 6.6.1 (a patched build), with the tensors as in Szász, Hornos, Marsman and Gali (Phys. Rev. B 88, 075202). Each is under its method's name: the screened hybrid HSE06; DD-PBE0, an unscreened hybrid with a share of 1/ε∞ = 0.224 of exact exchange (with ε∞ from r²SCAN in our DFT code); the meta-GGA r²SCAN; or the GGA PBEsol. With less exact exchange a trapped carrier tends to spread further. The cell has 216 sites, on r²SCAN's lattice from our DFT code, with the Γ point alone, a cutoff of 400 eV and the PAW files B, N and Si_GW. The starting structure and the spin came from an earlier search over sites, shapes and spins, in r²SCAN and HSE06 in our DFT code. HSE06 relaxed it at that spin, aiming at forces under 0.05 eV/Å. Each method was then made self-consistent at that one structure and spin, from HSE06's orbitals. The contact term includes VASP's perturbative term for the core's polarisation at B and N, which VASP finds with a GGA's potential in every method. It leaves out the frozen core's polarisation at Si. The calculation is scalar-relativistic, with no spin–orbit coupling, and so has no g shift and no orbital term. It has no vibrations either. Nuclear spins, moments and abundances are from EasySpin's table, after Stone (IAEA INDC(NDS)-0658 and 0650).", "lab_check": "For nuclei other than transition-metal guests' own, the method passed its check against 73 measured couplings of 45 centres: HSE06's median error in a coupling's size was 7%, with 65 within 30%. DD-PBE0's was 7%, r²SCAN's 10% and PBEsol's 19%. HSE06's median error in 16 measured quadrupole couplings' sizes was 8%, and 58 of 71 centres had the point group of their source's model. Signs weren't checked, and many of the measured values were read from abstracts or from others' tables. Another 8 measured centres have no finished calculation.", "known_error": "In tests in HSE06 on a few centres, the largest coupling of the atom with the most spin changed by up to 7% in a cell twice as large (5 centres, in SiC, AlN, Si₃N₄ and HfO₂), by up to 3% with a higher cutoff and finer grids (9 centres), and by under 1% when relaxed further (10). In the first two of those tests, weaker couplings changed by up to 11% and 6%. All of those were at the Γ point. For five more centres in smaller cells of InGaZnO₄, In₂O₃ and ZnO, three of them at a mean-value point, the higher cutoff and finer grids changed none by over 4%. In narrower gaps the spin reaches further, and the errors are larger: for Se⁺ in Si, in PBEsol, 512 sites on a mesh changed the nearest Si's coupling by about 20%, and a weaker one by over a factor of two. Each PAW file was tested on a few small radicals or free ions, against all-electron X2C in PySCF in the same functional, with the coupling's operator by our own code. Each isotope below has VASP's error in a for the worst test with s-like spin, and for the worst with pure p or d spin, whose a comes from polarisation alone, where there was such a test. Those errors are percentages of the all-electron HSE06 value, and a positive one lies on the side away from zero. With p or d spin, much of r²SCAN's and PBEsol's difference from HSE06 in a is this error in the core's treatment, so b and the atoms' spins compare the functionals more fairly. The field gradients weren't tested in that way. Quadrupole couplings of B, Zn, Ga, Ge and In may be somewhat off. Searching 61 defects again, with three times the random moves, found a lower state at 7 of their 183 stable charges (4%).", "definitions": "Couplings are for H = S·A·I, with the state's whole spin S, and include the sign of the isotope's magnetic moment. The isotropic part a is the contact term. The axial part b is half of the dipolar principal value of largest size, so an axial tensor has a + 2b along its axis and a − b across it. At g = 2, 28.0 MHz splits a line by 1 mT. Vzz is the electric field gradient's principal value of largest size, and η is |Vxx − Vyy|/|Vzz|. In the methods other than HSE06, b and Vzz are from the principal values whose axes lie nearest to HSE06's. An atom's spin is the net spin, in electrons, of all the space that is nearer to it than to any other atom, so a vacancy's is shared among its neighbours. The parts by angular momentum are those within its PAW sphere, which misses much of a diffuse orbital and can take in some of a neighbour's. Places are in Å from the defect's middle. They and the axes are in the Cartesian frame of the primitive cell below. A small v is a vacancy.", "structure_in_HSE06": {"in_words": "One Si lies about midway between a 4-fold site of B and a 4-fold site of N, both empty, with 3 N at 1.89 to 1.97 Å and 3 B at 2.00 to 2.14 Å.", "atoms_as_element_x_y_z_spin": ["Si 0.00 0.00 0.00 0.19", "N -1.29 1.28 -0.55 0.04", "N 0.61 1.28 1.36 0.01", "N -1.29 -0.62 1.36 0.01", "B 1.43 0.51 -1.31 0.06", "B -0.51 -1.45 -1.31 0.09", "B 1.45 -1.47 0.55 0.38"]}, "spin_on_all_atoms_by_element": {"HSE06": {"B": 0.6, "N": 0.21, "Si": 0.19}, "DD-PBE0": {"B": 0.6, "N": 0.21, "Si": 0.19}, "r²SCAN": {"B": 0.6, "N": 0.21, "Si": 0.18}, "PBEsol": {"B": 0.58, "N": 0.23, "Si": 0.19}}, "isotopes": {"²⁹Si": {"I": "1/2", "γ/2π_MHz/T": -8.465, "natural_abundance_percent": 4.6832, "tests_on_radicals": {"with s-like spin": {"all_electron_a_in_HSE06_MHz": -416, "VASP's_error_percent": {"HSE06": 1, "r²SCAN": -5, "PBEsol": 2}}, "with pure p spin": {"all_electron_a_in_HSE06_MHz": -145, "VASP's_error_percent": {"HSE06": 3, "r²SCAN": -15, "PBEsol": 8}}, "VASP's_error_in_b_in_HSE06_percent": -1}}, "¹¹B": {"I": "3/2", "γ/2π_MHz/T": 13.663, "Q_barn": 0.04059, "natural_abundance_percent": 80.1, "tests_on_radicals": {"with s-like spin": {"all_electron_a_in_HSE06_MHz": 375, "VASP's_error_percent": {"HSE06": 1, "r²SCAN": 2, "PBEsol": 4}}, "with pure p spin": {"all_electron_a_in_HSE06_MHz": -22.0, "VASP's_error_percent": {"HSE06": 99, "r²SCAN": -81, "PBEsol": 5}}, "VASP's_error_in_b_in_HSE06_percent": 2}}, "¹⁴N": {"I": "1", "γ/2π_MHz/T": 3.078, "Q_barn": 0.02044, "natural_abundance_percent": 99.632, "tests_on_radicals": {"with s-like spin": {"all_electron_a_in_HSE06_MHz": 127, "VASP's_error_percent": {"HSE06": 2, "r²SCAN": 13, "PBEsol": 5}}, "with pure p spin": {"all_electron_a_in_HSE06_MHz": 26.2, "VASP's_error_percent": {"HSE06": 6, "r²SCAN": 67, "PBEsol": 22}}, "VASP's_error_in_b_in_HSE06_percent": 3}}}, "about_the_shells": "No symmetry was imposed on the runs. The approximate point group has those of the crystal's operations that keep the nearby atoms within 0.07 Å (0.2 Å in a flexible network, if its bonds match), and the main spins and their couplings within 15%, in HSE06 or on a mesh if one was run. Spins and tensors are averaged over it, since the supercell and its k-point often have less symmetry than the defect. Where they split like nuclei by more than that, the group found is too low. A shell is the nuclei of one element that lie about as far from the defect's middle and whose principal values match within about 5% of the largest, by symmetry or by chance. Its values are their mean, and its place, neighbours and axis are those of one of them. Only the defect's own atoms, those with the most spin and the most strongly coupled are given, and none that lies nearly as close to the defect's image in the next cell. The values are for one frozen structure, whose spin can be gathered on fewer atoms than ESR finds. A real centre that hops or tunnels between like distortions shows their average, and one on another of the host's sites may differ.", "approximate_point_group": "C1", "shells": [{"nucleus": "²⁹Si", "count": 1, "role": "the defect's own", "place_Å": "0.00 0.00 0.00", "from_the_nearest_atom_with_the_most_spin_Å": 2.14, "neighbours": "3 N at 1.89 to 1.97 Å and 3 B at 2.00 to 2.14 Å", "spin_on_each_atom": {"HSE06": 0.188, "DD-PBE0": 0.188, "r²SCAN": 0.184, "PBEsol": 0.186}, "spin_in_its_sphere_in_HSE06": {"s": -0.003, "p": 0.082, "d": 0.046}, "isotropic_a_MHz": {"HSE06": 43.7, "DD-PBE0": 41.6, "r²SCAN": 29.8}, "axial_b_MHz": {"HSE06": -30.5, "DD-PBE0": -30.4, "r²SCAN": -30.7, "PBEsol": -29.0}, "principal_values_in_HSE06_MHz": [75.7, 72.7, -17.3], "axis_of_b_in_HSE06": "0.42 -0.32 0.85"}, {"nucleus": "¹¹B", "count": 1, "role": "the one with the most spin in HSE06", "place_Å": "1.45 -1.47 0.55", "neighbours": "3 N at 1.54 to 1.56 Å and 1 Si at 2.14 Å", "spin_on_each_atom": {"HSE06": 0.378, "DD-PBE0": 0.376, "r²SCAN": 0.38, "PBEsol": 0.342}, "spin_in_its_sphere_in_HSE06": {"s": 0.044, "p": 0.211}, "isotropic_a_MHz": {"HSE06": 187, "DD-PBE0": 186, "r²SCAN": 212, "PBEsol": 160}, "core's_part_of_a_in_HSE06_MHz": -34.4, "axial_b_MHz": {"HSE06": 28.7, "DD-PBE0": 28.6, "r²SCAN": 29.6, "PBEsol": 25.9}, "principal_values_in_HSE06_MHz": [245, 160, 157], "axis_of_b_in_HSE06": "-0.62 0.63 -0.47", "quadrupole_coupling_eQVzz/h_MHz": {"HSE06": 0.44, "DD-PBE0": 0.44, "r²SCAN": 0.44, "PBEsol": 0.41}, "η_in_HSE06": 0.49}, {"nucleus": "¹¹B", "count": 1, "place_Å": "-0.51 -1.45 -1.31", "from_the_nearest_atom_with_the_most_spin_Å": 2.7, "neighbours": "3 N at 1.54 to 1.61 Å and 1 Si at 2.02 Å", "spin_on_each_atom": {"HSE06": 0.094, "DD-PBE0": 0.094, "r²SCAN": 0.092, "PBEsol": 0.095}, "spin_in_its_sphere_in_HSE06": {"s": 0.012, "p": 0.047}, "isotropic_a_MHz": {"HSE06": 54.9, "DD-PBE0": 54.4, "r²SCAN": 56.4, "PBEsol": 48.5}, "core's_part_of_a_in_HSE06_MHz": -7.08, "axial_b_MHz": {"HSE06": 7.66, "DD-PBE0": 7.63, "r²SCAN": 7.75, "PBEsol": 7.26}, "principal_values_in_HSE06_MHz": [70.2, 47.8, 46.7], "axis_of_b_in_HSE06": "0.42 0.74 0.53", "quadrupole_coupling_eQVzz/h_MHz": {"HSE06": -2.0, "DD-PBE0": -1.99, "r²SCAN": -2.07, "PBEsol": -1.88}, "η_in_HSE06": 0.39}, {"nucleus": "¹¹B", "count": 1, "place_Å": "1.43 0.51 -1.31", "from_the_nearest_atom_with_the_most_spin_Å": 2.72, "neighbours": "3 N at 1.54 to 1.62 Å and 1 Si at 2.00 Å", "spin_on_each_atom": {"HSE06": 0.059, "DD-PBE0": 0.059, "r²SCAN": 0.059, "PBEsol": 0.06}, "spin_in_its_sphere_in_HSE06": {"s": 0.007, "p": 0.026}, "isotropic_a_MHz": {"HSE06": 30.9, "DD-PBE0": 30.7, "r²SCAN": 32.7, "PBEsol": 27.0}, "core's_part_of_a_in_HSE06_MHz": -3.91, "axial_b_MHz": {"HSE06": 4.93, "DD-PBE0": 4.93, "r²SCAN": 5.14, "PBEsol": 4.65}, "principal_values_in_HSE06_MHz": [40.8, 26.2, 25.7], "axis_of_b_in_HSE06": "0.75 0.44 -0.49", "quadrupole_coupling_eQVzz/h_MHz": {"HSE06": -2.24, "DD-PBE0": -2.24, "r²SCAN": -2.3, "PBEsol": -2.12}, "η_in_HSE06": 0.37}, {"nucleus": "¹⁴N", "count": 1, "place_Å": "-1.29 1.28 -0.55", "from_the_nearest_atom_with_the_most_spin_Å": 4.03, "neighbours": "3 B at 1.54 to 1.56 Å and 1 Si at 1.89 Å", "spin_on_each_atom": {"HSE06": 0.039, "DD-PBE0": 0.039, "r²SCAN": 0.039, "PBEsol": 0.042}, "spin_in_its_sphere_in_HSE06": {"s": 0.005, "p": 0.027}, "isotropic_a_MHz": {"HSE06": 15.6, "DD-PBE0": 15.6, "r²SCAN": 16.2, "PBEsol": 15.7}, "core's_part_of_a_in_HSE06_MHz": -1.89, "axial_b_MHz": {"HSE06": 2.22, "DD-PBE0": 2.24, "r²SCAN": 2.26, "PBEsol": 2.35}, "principal_values_in_HSE06_MHz": [20.0, 13.3, 13.3], "axis_of_b_in_HSE06": "-0.63 0.65 -0.42", "quadrupole_coupling_eQVzz/h_MHz": {"HSE06": -1.26, "DD-PBE0": -1.26, "r²SCAN": -1.26, "PBEsol": -1.18}, "η_in_HSE06": 0.31}, {"nucleus": "¹¹B", "count": 1, "place_Å": "3.24 -1.43 2.27", "from_the_nearest_atom_with_the_most_spin_Å": 2.48, "neighbours": "4 N at 1.55 to 1.57 Å", "spin_on_each_atom": {"HSE06": 0.015, "DD-PBE0": 0.015, "r²SCAN": 0.016, "PBEsol": 0.016}, "spin_in_its_sphere_in_HSE06": {"s": 0.003, "p": 0.01}, "isotropic_a_MHz": {"HSE06": 13.2, "DD-PBE0": 13.2, "r²SCAN": 14.6, "PBEsol": 12.6}, "core's_part_of_a_in_HSE06_MHz": -1.48, "axial_b_MHz": {"HSE06": 1.9, "DD-PBE0": 1.9, "r²SCAN": 1.99, "PBEsol": 1.9}, "principal_values_in_HSE06_MHz": [17.0, 11.5, 11.1], "axis_of_b_in_HSE06": "-0.53 0.62 -0.57", "quadrupole_coupling_eQVzz/h_MHz": {"HSE06": -0.13, "DD-PBE0": -0.13, "r²SCAN": -0.14, "PBEsol": -0.13}}, {"nucleus": "¹¹B", "count": 1, "place_Å": "1.42 -3.26 2.27", "from_the_nearest_atom_with_the_most_spin_Å": 2.48, "neighbours": "4 N at 1.54 to 1.57 Å", "spin_on_each_atom": {"HSE06": 0.014, "DD-PBE0": 0.014, "r²SCAN": 0.015, "PBEsol": 0.015}, "spin_in_its_sphere_in_HSE06": {"s": 0.003, "p": 0.009}, "isotropic_a_MHz": {"HSE06": 12.3, "DD-PBE0": 12.3, "r²SCAN": 13.6, "PBEsol": 11.8}, "core's_part_of_a_in_HSE06_MHz": -1.39, "axial_b_MHz": {"HSE06": 1.79, "DD-PBE0": 1.79, "r²SCAN": 1.87, "PBEsol": 1.79}, "principal_values_in_HSE06_MHz": [15.9, 10.7, 10.3], "axis_of_b_in_HSE06": "0.61 -0.54 0.58", "quadrupole_coupling_eQVzz/h_MHz": {"HSE06": -0.14, "DD-PBE0": -0.14, "r²SCAN": -0.14, "PBEsol": -0.14}}, {"nucleus": "¹⁴N", "count": 1, "place_Å": "2.36 -0.53 1.38", "from_the_nearest_atom_with_the_most_spin_Å": 1.55, "neighbours": "4 B at 1.55 to 1.58 Å", "spin_on_each_atom": {"HSE06": 0.036, "DD-PBE0": 0.036, "r²SCAN": 0.036, "PBEsol": 0.037}, "spin_in_its_sphere_in_HSE06": {"s": 0.004, "p": 0.02}, "isotropic_a_MHz": {"HSE06": 10.9, "DD-PBE0": 10.7, "r²SCAN": 12.8, "PBEsol": 9.6}, "core's_part_of_a_in_HSE06_MHz": -1.53, "axial_b_MHz": {"HSE06": 2.25, "DD-PBE0": 2.24, "r²SCAN": 2.34, "PBEsol": 2.18}, "principal_values_in_HSE06_MHz": [15.4, 8.64, 8.61], "axis_of_b_in_HSE06": "0.79 -0.09 0.61", "quadrupole_coupling_eQVzz/h_MHz": {"HSE06": -0.29, "DD-PBE0": -0.29, "r²SCAN": -0.29, "PBEsol": -0.29}, "η_in_HSE06": 0.97}], "agreement_between_methods": {"about": "Each is against HSE06. The overlap is 1 − Σ|s − s′|/Σ(|s| + |s′|) over all atoms, and is 1 where their spins are the same. The counts and the mean are over the shells above that have a principal value of 5 MHz or more in HSE06, and the mean is of the changes' sizes, in the principal value whose axis lies nearest to that of HSE06's largest. DD-PBE0 has nearly HSE06's share of exact exchange in this host, so their agreement is little test.", "DD-PBE0": {"overlap_of_the_atoms'_spins": 1.0, "shells_with_the_same_sign_of_a": "8 of 8", "same_strongest_shell": true, "mean_change_in_the_largest_principal_value_percent": 1}, "r²SCAN": {"overlap_of_the_atoms'_spins": 0.99, "shells_with_the_same_sign_of_a": "8 of 8", "same_strongest_shell": true, "mean_change_in_the_largest_principal_value_percent": 9}, "PBEsol": {"overlap_of_the_atoms'_spins": 0.96, "shells_with_the_same_sign_of_a": "8 of 8", "same_strongest_shell": true, "mean_change_in_the_largest_principal_value_percent": 13}}, "host_crystal": {"space_group": "F-43m", "primitive_cell_Å": ["1.8049 -1.8049 0.0000", "-1.8049 0.0000 -1.8049", "1.8049 1.8049 0.0000"], "supercell_matrix": [[-3, 0, 3], [-3, 0, -3], [-3, -6, -3]], "nearest_image_Å": 10.8}, "run_times": ["a rough start in PBEsol or PBEsol+U, an HSE06 relaxation, and the couplings in HSE06 and then in the three other methods, in VASP (215 atoms): 2,545 s on 16 vCPUs (AMD EPYC)."]}